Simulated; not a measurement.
{"formula": "Rb3Tb2TmTe6", "space_group": "C2/m", "property": "relaxed structure and formation energy", "method": {"name": "r²SCAN+rVV10", "program": "our DFT code"}, "notes": ["A learned potential took the relaxation's first steps, and DFT finished it. No distortion of lower symmetry was looked for, except any that an order of spins or orbitals brings, so the crystal may be unstable against one.", "The hull is built from a list of measured and predicted phases of these elements, in the same method. Most of those were relaxed by a learned potential and then loosely by DFT, which in a few left the potential's cell as it was.", "A label such as Rb1 counts that element's sites, in the structure's order.", "The formation energy is relative to bcc Rb, hcp Tb (taken without spin, though weak 5d moments would lower that metal by about 20 meV per atom in r²SCAN with 4f frozen), hcp Tm (taken without spin, though weak 5d moments would lower that metal by about 25 meV per atom in r²SCAN with 4f frozen) and trigonal Te.", "Our list of phases has no other structure of this formula, so none was compared.", "Tb and Tm are calculated as trivalent, with their 4f electrons held in the core, so those moments and levels are left out. Their PAW files are pslibrary's, regenerated with an added f projector that was set by agreement with VASP.", "Holding 4f in the core leaves false steps in formation energy from one lanthanide to the next. The energy above the hull mostly cancels these steps. A frozen 4f shell overstates the lanthanides' contraction. In our r²SCAN tests against measured cells, insulators' volumes were typically 2% too large with Pr or Nd and 1 to 2% too small with Dy to Tm, against 0.5% too large with Y, La or Lu. Tm's empty 4f level may really lie below the conduction band, and narrow the gap.", "The gap in r²SCAN+rVV10 is typically 20 to 30% too narrow, by our tests."], "structure": {"cell": {"a": 7.745, "b": 13.416, "c": 8.819, "beta": 107.02}, "sites": [["Rb", "2a", 0, 0, 0], ["Rb", "4g", 0, 0.3319, 0], ["Tb", "4h", 0, 0.1665, 0.5], ["Tm", "2d", 0, 0.5, 0.5], ["Te", "4i", 0.238, 0, 0.7018], ["Te", "8j", 0.2317, 0.3353, 0.7011]], "relaxed_in": "r²SCAN+rVV10", "before_relaxation": {"source": "a calculated one from the Alexandria database", "space_group": "C2/m", "cell": {"a": 7.832, "b": 13.565, "c": 8.942, "beta": 106.98}, "sites": [["Rb", "2a", 0, 0, 0], ["Rb", "4g", 0, 0.3322, 0], ["Tb", "4h", 0, 0.1665, 0.5], ["Tm", "2d", 0, 0.5, 0.5], ["Te", "4i", 0.2369, 0, 0.6992], ["Te", "8j", 0.231, 0.3352, 0.6988]]}}, "values": {"formation_energy_eV_per_atom": -1.645, "energy_above_hull_meV_per_atom": 0, "band_gap_eV": 1.58, "gap_is_direct": false, "least_direct_gap_eV": 2.21, "density_g_per_cm3": 5.72, "volume_Å3_per_atom": 36.51, "magnetic_order_without_4f_moments": "none", "dimensions_of_bonding": 3, "is_polar": false, "nearest_neighbours_Å": {"Tm–Te": 3.06, "Tb–Te": 3.1, "Rb–Te": 3.6}, "neighbours": {"Rb1": "6 Te (4 at 3.60 and 2 at 3.63 Å) [RbTe₆ octahedron, angles 76 to 104°]", "Rb2": "6 Te (2 at 3.60, 2 at 3.61 and 2 at 3.62 Å) [RbTe₆ octahedron, angles 76 to 104°]", "Tb": "6 Te at 3.10 Å [TbTe₆ octahedron, angles 86 to 93°]", "Tm": "6 Te (4 at 3.06 and 2 at 3.07 Å) [TmTe₆ octahedron]", "Te1": "1 Tm at 3.07 Å, 2 Tb at 3.10 Å and 3 Rb (2 at 3.61 and 1 at 3.63 Å)", "Te2": "1 Tm at 3.06 Å, 2 Tb at 3.10 Å and 3 Rb (2 at 3.60 and 1 at 3.62 Å)"}, "lowest_mixture_of_other_formulas": [{"formula": "RbTbTe2", "space_group": "R-3m", "share_of_atoms": 0.667, "formation_energy_eV_per_atom": -1.657, "structure_is_by_analogy": true}, {"formula": "RbTmTe2", "space_group": "R-3m", "share_of_atoms": 0.333, "formation_energy_eV_per_atom": -1.62, "structure_is_by_analogy": true}], "energy_above_that_mixture_meV_per_atom": 0}, "notes_on_the_results": {"notes": ["Through its 6 Te, Tb shares edges with 3 Tb and 3 Tm. Through its 6 Te, Tm shares edges with 6 Tb. That count leaves out Rb.", "No moments survive from a start with parallel spins.", "The band gap is indirect, from Γ to the zone-boundary point k = (0, 1, 0). The least direct gap lies at a point near k = (0, 0.85, 0). The calculation leaves out spin–orbit coupling, which may narrow its gap. In our tests on 257 tellurides, it took 0.2 eV off the gap in the median, and up to 0.6. Here k is in the reciprocal axes of the conventional cell.", "A further run with spin–orbit coupling gave no result, since in it the electrons did not reach self-consistency."], "on_the_method": {"known_error": "On compounds with a large volume per atom in our tests, it missed measured formation enthalpies by 0.06 eV per atom and volumes by 1.7% on average. Its competing phases and elements may have used any of our builds. Put on one zero, their energies agreed within 0.13 meV per atom in nine of ten, but about one magnetic run in fifty ended in another state."}}, "run_times": {"relaxation_and_ground_state": ["The learned potential PET-OMat, first guess at the structure, which DFT may not use (12 atoms): 11 s on 4 vCPUs (AMD EPYC).", "Our DFT code, r²SCAN+rVV10 single point (12 atoms, 3×3×3 k-mesh, spin-polarised): 43 s on 4 vCPUs (Intel Xeon).", "Our DFT code, r²SCAN+rVV10 relaxation, 2 runs (12 atoms): 16 s (100 k-points, 2 steps) and 20 s (3×3×3 k-mesh, 5 steps) on 16 vCPUs (Intel Xeon).", "Our DFT code, r²SCAN+rVV10 single point with band energies, 3 runs (12 atoms, 3×3×3 k-mesh): from 13 s (bands at 81 k-points) to 17 s (bands at 45 k-points) on 16 vCPUs, summing to 45 s."]}}